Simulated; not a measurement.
{"formula": "CdMoO2(PO4)", "space_group": "P2_1/c", "property": "refractive index and optical absorption", "method": {"name": "r²SCAN+U by independent particles, moved to HSE06's gap, without excitons, local fields, phonons or spin–orbit coupling", "program": "dft", "known_error": "We have no test on magnets, and in our tests on 54 other crystals with direct gaps over 1.2 eV, it missed the refractive index measured below the gap by 3% on average."}, "notes": ["In a magnet one shift for all transitions is crude, and those within an ion's own shell, which colour many such crystals, are missing.", "The onsets share the error of HSE06's gap. In our one test on a magnet of a 4d or 5d metal HSE06's gap was about 2 eV wider than the measured one, and in 44 magnetic insulators of 3d metals it missed by 0.7 eV on average.", "Coordinates of k are in the reciprocal axes of the conventional cell.", "The remaining notes are on the crystal's structure and ground state.", "The gap in r²SCAN+U may be too narrow, but a U on Mo or W can also open a gap in a crystal that is really a metal.", "r²SCAN+U can choose the wrong magnetic order, or give one to a crystal that really has none.", "A U can give moments to a compound with one d electron that really has none, as it does the metal SrVO₃, and VO₂, whose ions really pair."], "caution": "Some of these results are doubtful; see the notes after them.", "structure": {"cell": {"a": 4.907, "b": 8.565, "c": 11.643, "beta": 108.97}, "sites": [["Cd", "4e", 0.1751, 0.1711, 0.0771], ["Mo", "4e", 0.4929, 0.0921, 0.3877], ["P", "4e", 0.1827, 0.056, 0.7906], ["O", "4e", 0.0894, 0.5167, 0.8123], ["O", "4e", 0.1594, 0.0169, 0.9152], ["O", "4e", 0.2233, 0.717, 0.0621], ["O", "4e", 0.2392, 0.2315, 0.7761], ["O", "4e", 0.3732, 0.1081, 0.5359], ["O", "4e", 0.4447, 0.5378, 0.2771]], "relaxed_in": "r²SCAN+U (U = 2.7 eV on Mo)", "starting_structure": "a calculated one from the Materials Project"}, "values": {"refractive_index_at_long_wavelengths": 1.96, "electronic_permittivity": 3.83, "refractive_index_at_589_nm": 2.01, "refractive_index_at_589_nm_by_polarisation": {"at 21° from c": 1.97, "at 40° from a": 2.02, "along b": 2.05}, "birefringence_at_long_wavelengths": 0.072, "birefringence_at_589_nm": 0.081, "abbe_number": 22, "onset_of_direct_absorption_at_1_per_μm_eV": 3.35, "onset_above_band_gap_eV": 0.22, "onset_of_direct_absorption_at_10_per_μm_eV": 4.66, "direct_absorption_at_589_nm_per_μm": 0, "efficiency_of_an_ideal_solar_cell_0.5_μm_thick_by_direct_absorption_percent": 1.8}, "ground_state": {"method": "r²SCAN+U", "program": "dft", "energy_above_hull_meV_per_atom": 0, "magnetic_order": "antiferromagnetic"}, "notes_on_the_results": {"notes": ["Every transition is moved up by 0.49 eV, which makes the least direct gap 3.18 eV, as in HSE06. The band gap in HSE06 is 3.13 eV, and without phonons nothing is absorbed between the two.", "The transition across r²SCAN+U's least direct gap, at a point near k = (0.17, 0, −0.58), is forbidden or nearly so: its Kane energy 2|p|²/m is under 0.01 eV. The first transition at that point whose mean Kane energy is 1 eV or more lies 2.92 eV higher.", "Some polarisation reaches 1 per μm at 3.33 eV, and at 3.49 eV all of them do, a spread of 0.16 eV. The first polarisation lies nearly perpendicular to the bc plane and the last at 25° from a, 50° apart.", "Up to 10 eV, the mean ε₂, smoothed by 0.1 eV, has peaks of 3.3 at 5.1 eV, 3.2 at 7.9 eV and 3.2 at 9.0 eV.", "Sunlight (AM1.5G) offers 1.2 mA/cm² above the band gap of 3.13 eV, of which a film 500 nm thick on a mirror, with no reflection at its front, absorbs 0.7. With only the radiative loss of a perfect absorber with that gap, a film's efficiency would be 1.8%.", "HSE06 can hold up moments and open a false gap in a compound of a 4d or 5d metal that is really a metal, as many ruthenates and molybdates are.", "The remaining notes are on the crystal's structure and ground state.", "A U works against bonds between atoms of Mo or W, and favours moments in their place. In this crystal, atoms of Mo or W have moments, and their polyhedra share edges or faces. Not all such neighbours really bond. But if these do, their moments, their couplings and the gap may be false, and a form with shorter bonds may be more stable. An oxide may also seem much more stable than it is: of 36 with such moments, the U lowered the energy above the hull in 28, and by over 100 meV per atom in 11."]}, "run_times": {"this_property": ["HSE06 single point with band energies, 2 runs (36 atoms, 20 k-points, bands at 8 k-points, spin-polarised): 1.9 to 2.1 min each on 16 vCPUs (AMD EPYC).", "PBEsol+U single point, 2 runs (36 atoms, 6 k-points, spin-polarised): 14 to 15 s each on 4 vCPUs (AMD EPYC).", "PBEsol+U search for the lowest filling of the orbitals (36 atoms, 6 k-points, spin-polarised, light settings): 36 s on 4 vCPUs (AMD EPYC).", "r²SCAN+U single point with independent-particle optics (36 atoms, 96 k-points, 272 bands, k·p interpolation between the k-points, spin-polarised): 3.1 min on 16 vCPUs (AMD EPYC).", "r²SCAN+U single point with independent-particle optics (36 atoms, 96 k-points, 1 k-point for the optics, 75 empty bands, spin-polarised): 91 s on 16 vCPUs (AMD EPYC).", "Together these used 2.4 vCPU-hours."]}}